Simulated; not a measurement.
{"material": "amorphous SiO₂/largely crystalline HfO₂ with an oxide layer of 50% Cs and 50% Hg", "family": "dipole layers between amorphous silica and largely crystalline hafnia", "design": {"dopant": "Hg", "codopant": "Cs", "share": 50}, "added_cations_1e14_per_cm2": {"Cs": 3.63, "Hg": 3.63}, "method": "Learned potentials made this structure. NEP89 quenched the two films, and PET-MAD relaxed them, and then, with every mass set to 25 u, melted the middle of the stack at 5000 K, held it at 3200 K for 4.5 ps, cooled it to 1400 K in 9 ps and then to 100 K, and relaxed it. r²SCAN at 500 eV (PAW, Γ point, dipole correction) then relaxed it for up to 12 steps, towards 0.12 eV/Å. Atoms tagged 0 stayed where the potentials put them, and those tagged 2 moved as one body. The undoped stacks' and crystalline oxides' values were calculated beforehand in the DFT code, with the same PAW files. A threshold shift is the vacuum step of a blank, which is the same stack with a layer of HfO₂, less this stack's.", "check_against_measurements": "This method missed its check: for six elements, differences between mean shifts were 0.32 V off, where 0.25 was allowed and predicting no change gives 0.44. That supports a large change's direction, and not its size. The other quantities are unchecked. No measured shift was compared for Cs. No measured shift was compared for Hg.", "limits": "There is no silicon channel, gate metal or fixed charge, and the layer was put at the interface by hand. The potentials have no explicit long-range electrostatics. PET-MAD's energies favour large dipoles more than r²SCAN's do, so it probably exaggerates differences between layers. The slab's free faces can set its gap. The melt's height is fixed by an assumed volume for each oxide, which the added thickness mostly repeats.", "note": "This is one small glass. Its step scatters from glass to glass by 0.6 to 1.2 V, depending on the layer, so only the mean of many is a prediction. A state's shares are as the DFT code divides it among the atoms, and another division would give other shares.", "zero_of_the_shifts": "The blank only adds HfO₂ to HfO₂, which should shift nothing, yet its vacuum step lies 0.26 ± 0.05 V from that of the stack with no layer, for an unknown cause. So the zero of these shifts is unsure by about that much, and those from the blank were mostly more negative than the measured ones.", "threshold_shift_of_all_cells_V": {"mean": -1.656, "standard_error": 0.107, "cells": 99, "mean_from_the_stack_with_no_layer": -1.392}, "left_out_of_the_mean_because": "the gap was under 0.2 eV", "r2SCAN": {"vacuum_step_hafnia_less_silica_eV": 0.068, "slab_gap_eV": 0.003, "highest_filled_state_shares": {"O": 0.94, "Si": 0.0, "Hf": 0.03, "Hg": 0.02, "Cs": 0.01}, "lowest_empty_state_shares": {"O": 0.92, "Si": 0.0, "Hf": 0.01, "Hg": 0.05, "Cs": 0.01}, "threshold_shift_V": -1.898, "largest_force_left_eV_per_angstrom": 0.111, "dopants": {"Cs": {"effective_coordination_number": 5.71, "oxygen_bond_angstrom": 3.082, "share_of_its_oxygens_on_Si": 0.45, "share_of_its_oxygens_on_Hf": 0.6}, "Hg": {"effective_coordination_number": 1.87, "oxygen_bond_angstrom": 2.277, "share_of_its_oxygens_on_Si": 0.75, "share_of_its_oxygens_on_Hf": 0.25}}, "Si_O_Si_bridges": 43, "oxygens_on_one_Si": 10, "O_O_bonds": 1}, "structure_from_the_learned_potentials": {"cell_angstrom": [10.5, 10.5, 30.0], "elements": "O O Si O O Si O O O O Si Si O Si O O Si Si Si O Si O O O Si Si O O O O Si Si O O O O Si O O O O O Si O Si Si O Si O O O O Si O O O O O O O O Si O Si Si Si O O Si O O O O O Hf O O O O O O Hf Hf Hf Hf O Hf Hf O O O O O O O Hf O Hf O O O O O O Hf O Hf Hf O O Hf O Hf O O O O O Hf Hf Hf O O Hf O O O Hf O O O Hf Hf O O Hf O O O O Hf Hf O O O Hg O O Cs O Hg Hg Cs O O Cs Cs Hg", "tags": "10011100110111100111001010010100011010000001010000110001011001111111010121122121211112211111222221211221122211222122111111112222111221221211222211111111111111", "positions_angstrom": [[0.816, 7.688, 14.341], [4.109, 6.675, 7.512], [1.584, 4.051, 8.036], [7.857, 9.495, 10.049], [7.292, 6.306, 10.795], [1.02, 4.982, 10.905], [2.352, 7.379, 5.759], [8.678, 5.124, 7.653], [4.195, 1.797, 10.245], [8.741, 3.448, 9.805], [1.629, 8.667, 6.48], [8.844, 6.256, 11.28], [3.956, 8.411, 12.646], [1.473, 9.1, 9.62], [6.804, 0.859, 13.879], [1.655, 8.47, 8.106], [7.398, 9.168, 8.569], [3.908, 8.228, 11.062], [7.593, 1.154, 12.486], [1.823, 5.643, 12.069], [3.836, 0.393, 6.338], [2.869, 3.189, 7.568], [6.234, 8.129, 19.501], [0.127, 3.354, 7.872], [4.052, 5.13, 17.689], [7.943, 5.652, 6.289], [7.91, 9.407, 5.469], [10.483, 9.327, 10.305], [6.96, 10.434, 7.649], [2.353, 8.1, 10.541], [5.672, 6.67, 7.932], [6.789, 10.482, 6.028], [5.194, 10.15, 5.788], [2.139, 0.096, 9.67], [6.473, 0.486, 16.467], [5.534, 3.272, 6.694], [9.058, 9.245, 11.1], [0.074, 8.82, 5.992], [6.182, 8.06, 8.628], [6.534, 6.389, 6.601], [7.602, 4.289, 5.416], [2.514, 9.981, 6.086], [3.943, 3.288, 6.338], [4.37, 2.63, 12.751], [9.007, 8.393, 6.195], [6.103, 1.496, 15.289], [3.984, 0.674, 7.943], [2.973, 6.073, 6.506], [8.116, 2.613, 7.319], [3.692, 1.853, 5.584], [0.306, 3.566, 11.448], [1.813, 4.473, 9.589], [9.042, 3.619, 8.167], [3.614, 4.779, 5.684], [7.008, 1.477, 5.383], [4.732, 6.804, 10.768], [8.846, 6.849, 5.642], [10.194, 5.936, 10.407], [9.011, 7.788, 11.851], [8.65, 8.45, 7.793], [5.913, 5.393, 8.9], [3.744, 0.408, 9.523], [8.676, 2.362, 12.393], [9.195, 3.522, 11.399], [5.14, 2.558, 11.345], [5.841, 5.631, 10.482], [8.742, 4.904, 12.203], [5.576, 4.135, 11.073], [7.038, 2.917, 6.153], [4.453, 9.586, 10.228], [1.665, 5.462, 7.258], [6.473, 1.586, 11.391], [0.508, 6.033, 24.61], [9.131, 3.957, 18.681], [3.012, 4.373, 20.401], [8.149, 7.774, 22.601], [5.428, 0.779, 22.796], [3.226, 6.076, 18.688], [8.193, 2.522, 24.556], [4.418, 9.587, 20.999], [0.503, 2.533, 24.615], [7.143, 6.679, 17.771], [3.88, 7.929, 19.91], [5.854, 9.628, 18.004], [8.036, 3.593, 16.93], [0.501, 9.536, 24.617], [6.901, 4.273, 24.183], [8.074, 7.688, 20.425], [8.746, 7.685, 18.606], [4.06, 1.002, 18.609], [8.155, 5.521, 16.496], [1.366, 1.413, 19.788], [8.149, 4.271, 22.598], [8.193, 9.519, 24.562], [5.428, 4.278, 22.793], [1.651, 7.784, 24.188], [0.178, 0.781, 22.799], [2.834, 0.355, 20.347], [2.898, 7.79, 22.601], [4.021, 2.559, 20.924], [9.377, 1.034, 18.776], [8.148, 0.77, 22.603], [5.428, 7.782, 22.795], [9.529, 2.569, 20.98], [5.583, 2.219, 19.513], [0.176, 7.783, 22.801], [4.313, 2.529, 23.082], [6.899, 7.774, 24.186], [9.645, 2.618, 16.556], [6.445, 2.939, 17.939], [1.649, 0.783, 24.191], [8.198, 6.018, 24.556], [9.564, 2.528, 23.085], [7.035, 2.705, 20.715], [5.752, 2.527, 24.61], [2.944, 9.535, 24.561], [6.622, 0.442, 19.444], [2.205, 9.031, 19.919], [8.337, 4.331, 20.472], [3.489, 2.329, 17.094], [0.211, 2.521, 18.565], [1.332, 4.099, 19.508], [6.766, 8.36, 16.79], [8.377, 0.909, 20.429], [2.899, 4.282, 22.597], [2.949, 6.034, 24.551], [2.946, 2.537, 24.559], [9.566, 6.028, 23.084], [1.641, 2.018, 17.095], [1.827, 6.97, 14.917], [4.019, 6.062, 20.993], [9.562, 9.53, 23.088], [6.898, 0.774, 24.188], [4.454, 1.664, 15.417], [5.755, 6.027, 24.607], [4.316, 6.03, 23.079], [9.304, 6.075, 21.006], [0.178, 4.278, 22.799], [3.314, 4.308, 16.48], [8.957, 9.499, 20.916], [1.654, 4.281, 24.186], [4.312, 9.531, 23.086], [5.751, 9.527, 24.614], [2.899, 0.788, 22.604], [4.147, 8.751, 18.101], [3.492, 6.09, 13.468], [6.742, 3.018, 15.268], [8.577, 10.333, 12.232], [0.618, 6.588, 17.78], [4.154, 3.748, 18.703], [3.071, 1.085, 13.214], [5.293, 4.541, 14.512], [6.594, 8.127, 13.978], [7.123, 5.703, 19.64], [5.414, 5.748, 17.178], [9.487, 10.062, 16.427], [0.695, 4.062, 14.581], [1.757, 9.458, 13.655]]}, "structure_after_r2SCAN": {"cell_angstrom": [10.5, 10.5, 30.0], "elements": "O O Si O O Si O O O O Si Si O Si O O Si Si Si O Si O O O Si Si O O O O Si Si O O O O Si O O O O O Si O Si Si O Si O O O O Si O O O O O O O O Si O Si Si Si O O Si O O O O O Hf O O O O O O Hf Hf Hf Hf O Hf Hf O O O O O O O Hf O Hf O O O O O O Hf O Hf Hf O O Hf O Hf O O O O O Hf Hf Hf O O Hf O O O Hf O O O Hf Hf O O Hf O O O O Hf Hf O O O Hg O O Cs O Hg Hg Cs O O Cs Cs Hg", "tags": "10011100110111100111001010010100011010000001010000110001011001111111010121122121211112211111222221211221122211222122111111112222111221221211222211111111111111", "positions_angstrom": [[1.274, 7.461, 14.502], [4.109, 6.675, 7.512], [1.584, 4.051, 8.036], [7.904, 9.472, 10.042], [7.409, 6.277, 10.722], [1.133, 4.994, 10.906], [2.352, 7.379, 5.759], [8.678, 5.124, 7.653], [4.308, 1.782, 10.231], [8.796, 3.475, 9.809], [1.629, 8.667, 6.48], [8.935, 6.261, 11.278], [4.088, 8.359, 12.637], [1.544, 9.084, 9.629], [7.011, 0.901, 13.865], [1.655, 8.47, 8.106], [7.398, 9.168, 8.569], [4.006, 8.22, 11.055], [7.747, 1.163, 12.447], [2.012, 5.622, 12.05], [3.836, 0.393, 6.338], [2.869, 3.189, 7.568], [6.751, 8.18, 19.529], [0.127, 3.354, 7.872], [4.581, 5.211, 17.691], [7.943, 5.652, 6.289], [7.91, 9.407, 5.469], [10.548, 9.287, 10.286], [6.96, 10.434, 7.649], [2.454, 8.081, 10.522], [5.672, 6.67, 7.932], [6.789, 10.482, 6.028], [5.194, 10.15, 5.788], [2.209, 0.078, 9.712], [6.94, 0.54, 16.466], [5.534, 3.272, 6.694], [9.128, 9.229, 11.074], [0.074, 8.82, 5.992], [6.182, 8.06, 8.628], [6.534, 6.389, 6.601], [7.602, 4.289, 5.416], [2.514, 9.981, 6.086], [3.943, 3.288, 6.338], [4.499, 2.615, 12.741], [9.007, 8.393, 6.195], [6.528, 1.57, 15.325], [3.984, 0.674, 7.943], [2.973, 6.073, 6.506], [8.116, 2.613, 7.319], [3.692, 1.853, 5.584], [0.406, 3.598, 11.444], [1.876, 4.478, 9.572], [9.042, 3.619, 8.167], [3.614, 4.779, 5.684], [7.008, 1.477, 5.383], [4.83, 6.784, 10.773], [8.846, 6.849, 5.642], [10.32, 5.969, 10.45], [9.067, 7.789, 11.854], [8.65, 8.45, 7.793], [5.913, 5.393, 8.9], [3.807, 0.401, 9.533], [8.815, 2.37, 12.365], [9.296, 3.551, 11.39], [5.26, 2.532, 11.333], [5.942, 5.612, 10.475], [8.83, 4.919, 12.205], [5.696, 4.111, 11.063], [7.038, 2.917, 6.153], [4.538, 9.584, 10.223], [1.665, 5.462, 7.258], [6.596, 1.564, 11.374], [1.116, 6.109, 24.607], [9.697, 4.012, 18.652], [3.609, 4.438, 20.42], [8.756, 7.85, 22.598], [6.036, 0.855, 22.794], [3.762, 6.161, 18.7], [8.8, 2.598, 24.553], [5.018, 9.658, 20.978], [1.111, 2.609, 24.612], [7.679, 6.73, 17.772], [4.495, 7.965, 19.906], [6.379, 9.706, 18.028], [8.578, 3.659, 16.906], [1.109, 9.612, 24.614], [7.508, 4.35, 24.18], [8.649, 7.744, 20.439], [9.28, 7.759, 18.603], [4.634, 1.074, 18.63], [8.692, 5.594, 16.495], [1.951, 1.495, 19.82], [8.756, 4.348, 22.595], [8.8, 9.595, 24.559], [6.035, 4.355, 22.79], [2.258, 7.86, 24.185], [0.786, 0.857, 22.796], [3.445, 0.487, 20.401], [3.506, 7.866, 22.598], [4.594, 2.621, 20.915], [9.961, 1.02, 18.788], [8.756, 0.847, 22.6], [6.035, 7.858, 22.792], [10.114, 2.635, 20.941], [6.178, 2.297, 19.505], [0.784, 7.86, 22.798], [4.92, 2.606, 23.079], [7.507, 7.85, 24.183], [10.141, 2.612, 16.549], [7.027, 3.003, 17.928], [2.256, 0.86, 24.188], [8.805, 6.094, 24.553], [10.171, 2.604, 23.082], [7.61, 2.78, 20.719], [6.359, 2.603, 24.607], [3.552, 9.611, 24.558], [7.196, 0.509, 19.451], [2.82, 9.149, 20.026], [8.914, 4.394, 20.473], [3.966, 2.412, 17.168], [0.712, 2.542, 18.567], [1.944, 4.084, 19.501], [7.305, 8.437, 16.832], [8.94, 0.956, 20.447], [3.507, 4.358, 22.594], [3.557, 6.11, 24.548], [3.554, 2.613, 24.556], [10.173, 6.104, 23.081], [2.14, 2.044, 17.108], [2.247, 6.686, 14.955], [4.643, 6.122, 20.981], [10.169, 9.607, 23.085], [7.505, 0.85, 24.185], [4.896, 1.772, 15.475], [6.363, 6.104, 24.604], [4.924, 6.107, 23.076], [9.888, 6.143, 20.984], [0.785, 4.355, 22.796], [3.799, 4.38, 16.519], [9.534, 9.558, 20.91], [2.261, 4.357, 24.183], [4.919, 9.607, 23.083], [6.358, 9.603, 24.611], [3.506, 0.864, 22.601], [4.682, 8.799, 18.09], [3.845, 5.746, 13.188], [7.226, 3.064, 15.265], [8.71, 10.345, 12.188], [1.089, 6.477, 17.803], [4.749, 3.846, 18.712], [3.441, 0.963, 13.404], [5.726, 4.549, 14.523], [6.688, 8.246, 14.096], [7.693, 5.764, 19.634], [5.925, 5.838, 17.129], [9.968, 10.019, 16.439], [1.2, 3.758, 14.508], [2.221, 9.284, 13.856]]}, "run_times": ["melt and quench of 2 cells with the learned potential PET-MAD, 64 runs (158 atoms): 2,548 to 8,130 s each on 4 vCPUs (AMD EPYC, Intel Xeon).", "r²SCAN relaxation, 119 runs (158 atoms): 164 to 1,508 s each on 16 vCPUs (AMD EPYC, Intel Xeon).", "HSE06 single point, 3 runs (158 atoms): 474 to 675 s each on 16 vCPUs (AMD EPYC)."]}